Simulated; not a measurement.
{"formula": "Cu2GeTe3", "space_group": "Cc", "property": "electric field gradients and quadrupole couplings", "method": {"name": "r²SCAN+rVV10", "program": "dft", "known_error": "In our tests on 74 crystals, 83 quadrupole couplings of various elements lay typically 10% from the measured ones, and within 25% four times in five, though small ones can be far off."}, "notes": ["The gradients are for atoms at rest. Vzz is the tensor's principal value of largest size. A coupling is the size of eQVzz/h, for the isotope's tabulated quadrupole moment Q (Stone, IAEA, INDC(NDS)-0833, 2021). A site's number counts its element's sites in the structure's order.", "Spin–orbit coupling is left out, which can move the gradients at and beside Te. In our tests it moved some heavy elements' by next to nothing, and Bi's in Bi₂Se₃ by over half.", "The remaining notes are on the crystal's structure and ground state.", "r²SCAN+rVV10 puts Cu's and Ag's filled d levels too high, so such a compound's gap is typically 0.6 to 1.1 eV too narrow, and can close."], "caution": "Some of these results are doubtful; see the notes after them.", "values": {"sites": {"Cu1": {"Vzz_1e21_V_per_m2": 2.8, "asymmetry": 0.27, "Vzz_axis": "towards a neighbouring Te", "isotope": "63Cu", "quadrupole_coupling_size_MHz": 14.9, "highest_NQR_line_MHz": 7.55}, "Cu2": {"Vzz_1e21_V_per_m2": 1.79, "asymmetry": 0.28, "Vzz_axis": "at 82° to its shortest bond (to Te)", "isotope": "63Cu", "quadrupole_coupling_size_MHz": 9.53, "highest_NQR_line_MHz": 4.83}, "Ge": {"Vzz_1e21_V_per_m2": -4.93, "asymmetry": 0.86, "isotope": "73Ge", "quadrupole_coupling_size_MHz": 23.4, "highest_NQR_line_MHz": 3.65}, "Te1": {"Vzz_1e21_V_per_m2": -41.3, "asymmetry": 0.58}, "Te2": {"Vzz_1e21_V_per_m2": 49.5, "asymmetry": 0.1}, "Te3": {"Vzz_1e21_V_per_m2": 48.4, "asymmetry": 0.07}}}, "structure": {"cell": {"a": 7.274, "b": 12.623, "c": 7.308, "beta": 109.35}, "sites": [["Cu", "4a", 0, 0.0837, 0], ["Cu", "4a", 0.0141, 0.2515, 0.5046], ["Ge", "4a", 0.0197, 0.4135, 0.0179], ["Te", "4a", 0.3741, 0.0887, 0.1259], ["Te", "4a", 0.3831, 0.2541, 0.6373], ["Te", "4a", 0.3995, 0.4152, 0.1312]], "relaxed_in": "r²SCAN+rVV10", "starting_structure": "a calculated one from the Open Quantum Materials Database"}, "ground_state": {"method": "r²SCAN+rVV10", "program": "dft", "energy_above_hull_meV_per_atom": 17, "magnetic_order": "none"}, "notes_on_the_results": {"notes": ["By Löwdin's projections, Cu1's d orbitals hold 9.81 electrons, and dxy + dx²−y² − (dxz + dyz)/2 − dz² is +0.02, with z along the axis of Vzz; Cu2's d orbitals hold 9.81 electrons, and dxy + dx²−y² − (dxz + dyz)/2 − dz² is +0.01, with z along the axis of Vzz. These counts move charge from anions to cations, so they compare only between sites with like neighbours, and to about 0.03 electron. A positive imbalance makes Vzz more positive, but uneven p orbitals, which aren't counted, often outweigh it.", "At Ge, Te1, Te2 and Te3, a coarser mesh of k-points may change the gradient by up to a quarter, or by 0.04 × 10²¹ V/m² where it is small.", "Where the asymmetry is near 1, Vzz's sign and axis say little."]}, "run_times": {"this_property": ["r²SCAN+rVV10 single point with electric field gradients, 2 runs (12 atoms): 34 s (288 k-points) and 69 s (600 k-points) on 16 vCPUs (AMD EPYC).", "r²SCAN+rVV10 single point (12 atoms, 288 k-points): 51 s on 16 vCPUs (AMD EPYC).", "Together these used 41 vCPU-minutes."]}}